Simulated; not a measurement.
{"formula": "Al2Ti5N3", "space_group": "R-3m", "property": "optical response and colour of a metal", "method": {"name": "r²SCAN", "program": "dft", "known_error": "In our tests on 21 metals, its reflectance near 633 nm missed the measured one by 4 percentage points in the median, but by 19 to 28 in copper, TiN and AuAl₂, and in an earlier test by 38 in VN."}, "notes": ["The spectrum is that of independent particles, without local fields or spin–orbit coupling. The free electrons' damping isn't calculated, but taken as 0.1 eV. The transitions between bands are smeared by 0.1 eV, and their lifetimes, which would smooth peaks and dips, are left out.", "A reflectance is a flat surface's at normal incidence, and the colour is that of its mirror reflection in daylight. They and ε are means over polarisations. The film is free-standing and has that mean ε, and the sunlight is AM1.5G. The sphere is far smaller than the wavelength, and a value for a range is a mean over photon energy. The dip is the lowest clear local minimum from 390 to 750 nm, and its place is only rough.", "The lowest plasmon is taken as the first energy at which ε₁ rises through zero with an ε₂ under 2, or under 5 if that zero is sharp. The strongest peak of energy loss can lie far higher. Over 8 eV ε₁ often grazes zero, so the plasmon can be many eV wide, and another zero could have counted. Its energy hasn't been tested against measurement."], "values": {"unscreened_plasma_energy_of_free_electrons_eV": 2.93, "least_unscreened_plasma_energy_over_polarisations_eV": 2.28, "polarisation_of_plasmon_and_onset": "across c", "lowest_plasmon_eV": 15.99, "interband_onset_eV": null, "reflectance_percent": {"450 nm": 54, "550 nm": 51, "633 nm": 55, "650 nm": 55}, "permittivity_at_633_nm": {"ε1": -0.38, "ε2": 20}, "dip_in_reflectance": {"wavelength_nm": 560, "reflectance_percent": 50}, "interband_ε2": {"0.5 eV": 47, "0.75 eV": 38, "1 eV": 30, "1.25 eV": 33, "1.5 eV": 35, "2 eV": 19, "3 eV": 12, "5 eV": 12}, "plasmonic_quality_−ε1/ε2_at_633_nm": 0.02, "colour_CIELAB": {"L*": 77, "a*": 1, "b*": -2, "C*": 2}, "sunlight_absorbed_by_an_opaque_piece_percent": 44, "daylight_through_a_10_nm_film_percent": 23, "width_of_hyperbolic_range_eV": 0.0, "absorption_of_a_small_sphere_in_water_um2_per_um3": {"400 to 700 nm": 15, "700 to 1350 nm": 4.5}, "mean_interband_ε2_from_800_to_2500_nm": 35}, "structure": {"cell": {"a": 2.98, "c": 48.135}, "sites": [["Al", "6c", 0, 0, 0.0959], ["Ti", "3a", 0, 0, 0], ["Ti", "6c", 0, 0, 0.1909], ["Ti", "6c", 0, 0, 0.2837], ["N", "3b", 0, 0, 0.5], ["N", "6c", 0, 0, 0.3592]], "relaxed_in": "r²SCAN", "starting_structure": "a calculated one, made by putting other elements into a structure from the Materials Project or the Crystallography Open Database and relaxing it with the learned potential PET-OMat"}, "ground_state": {"method": "r²SCAN", "program": "dft", "energy_above_hull_meV_per_atom": 9, "magnetic_order": "none"}, "notes_on_the_results": {"notes": ["The free electrons' plasma energy is 2.93 eV (3.2 across c and 2.3 along c). The plasmon is given for light polarised across c, where the crystal conducts best. That polarisation's ε₁ first rises through zero at 0.63 eV, but with an ε₂ of 45 that is too damped to count as a plasmon. The lowest zero that is sharp, or has little loss, is the plasmon at 15.99 eV.", "Up to 8 eV, the mean ε₂ of the transitions between bands has local peaks of 12 at 5.0 eV and 10 at 6.0 eV. For light polarised across c, the ε₂ of the transitions between bands is already over 1 at 0.3 eV, the lowest energy that is looked at, so no onset is given. A clear window, in which it stays under 1 just above the plasmon, is looked for only where the plasmon lies under 5 eV.", "At 633 nm, by axis, ε is 1.7 + 21i across c and −4.5 + 19i along c. Depending on the polarisation, it reflects 53% across c and 58% along c, a contrast of 5 points.", "The absorption of a small sphere of it in water has no strong, clear peak between 0.5 and 5 eV, but rises to 40 μm² per μm³ by 5 eV. The sphere's plasmon needs ε₁ near −3.5 and a small ε₂.", "From 1.70 eV to 2.14 eV, ε₁ is negative for one polarisation and positive for another, and that is the widest of several such stretches. But to count as hyperbolic it has to be larger in size than ε₂ in both, and no such range is 0.05 eV wide. Within that stretch it comes nearest at 1.84 eV, where ε is 2.5 + 21i across c and −4.7 + 22i along c."]}, "run_times": {"this_property": ["r²SCAN single point with independent-particle optics (10 atoms, 512 k-points, 65 empty bands): 9.0 min on 4 vCPUs (AMD EPYC)."]}}